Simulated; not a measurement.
{"material": "amorphous In₆₄Sn₂₉Ga₇ oxide", "family": "amorphous oxide semiconductors", "design": {"base": "In", "second": "Sn", "second_percent": 29, "third": "Ga", "third_percent": 7, "fourth": null, "fourth_percent": 0}, "nominal_atomic_percent": {"Ga": 2.65, "In": 24.2, "O": 62.19, "Sn": 10.96}, "method": "The learned potential PET-MAD-S 1.6 cooled 6 melts of about 100 atoms (starting temperature 3500 to 3900 K) at 78 to 260 K/ps, with its pressure corrected to DFT's, to 45% of their starting temperature, and then to 300 K in a few ps. r²SCAN+rVV10 then relaxed each glass's atoms and volume at 0 K. Springs kept the hot anions from pairing. So fast a quench leaves more disorder than a real glass has, and the composition may really crystallise or unmix. VASP then calculated the cells in r²SCAN+rVV10 at one k-point, without spin. A cell counts as relaxed if no force is over 0.15 eV/Å. A learned potential proposes how the ions follow a strain or a field, and directions in which it slides are pinned. That can leave one cell's modulus a fifth too high. The moduli are Voigt's averages, an upper bound. Neighbours are counted within 1.32 times the cation's usual distance to its three nearest anions, and their means are over the cations. The mean bond length averages each kind of bond's median. The formation energy is from the elements' crystals and molecules, whose runs had their own cutoff and k-meshes, with no correction. The electrons' responses are plain r²SCAN's. ε∞ is from our DFT code, by perturbation theory on a 3×3×3 mesh, with the cells as VASP had relaxed them. The ions' part of κ is VASP's, with Born charges from a finite field at one k-point. The spectrum is VASP's, of independent electrons on a 3×3×3 mesh, with the empty bands raised by HSE06's shift. Tauc's line is fitted where α is 30,000 to 200,000 per cm, and no gap is given where it ends well below the cells' lowest transitions. The index is at 633 nm, from our DFT code's ε∞, with that spectrum's dispersion.", "check_against_measurements": {"summary": "Against measurements on dense films and bulk glasses of oxides and oxynitrides, this method's mean error, and its root-mean-square error in a change, were: density 1% low and 5% (45 cases); Young's modulus 18% low and 21% (29 cases); index 1% high and 3% (34 cases); dielectric constant κ 3% low and 37% (76 cases); Tauc gap 13% low and 23% (31 cases, and 1 with no value). Over amorphous materials of all sorts, they were 1% high and 2% for 50 bond lengths, and 1% high and 13% for 53 coordination numbers. No formation energy or thermal conductivity was compared. Those cases had ε∞ from VASP's finite field at one k-point, so the index and κ with our DFT code's ε∞ haven't been compared with measurements.", "properties": {"density": {"bar": "met", "least_change_taken_as_resolved": "12%"}, "Young's modulus": {"bar": "missed, with an error in a change of 21% (23% among films), against a bar of 11% and 64% for predicting no change", "least_change_taken_as_resolved": "26%"}, "refractive index": {"bar": "missed, with an error in a change of 4.1% among films, against a bar of 3.5% and 19% for predicting no change", "least_change_taken_as_resolved": "7%"}, "dielectric constant κ": {"bar": "missed, with an error in a change of 37% (45% among films), against a bar of 15% and 90% for predicting no change", "least_change_taken_as_resolved": "57%"}, "mean bond length": {"bar": "missed, with an error in a change of 2.7% among films, against a bar of 2% and 22% for predicting no change", "least_change_taken_as_resolved": "4%"}, "mean coordination number": {"bar": "missed, with an error in a change of 13% (15% among films), against a bar of 10% and 69% for predicting no change", "least_change_taken_as_resolved": "17%"}}}, "density_g_per_cm3": {"mean": 6.688, "standard_error": 0.026, "cells": 6}, "youngs_modulus_gpa": {"mean": 115.672, "standard_error": 5.663, "cells": 6}, "refractive_index": {"mean": 2.168, "standard_error": 0.009, "cells": 4}, "static_dielectric_constant": {"mean": 15.891, "standard_error": 0.227, "cells": 4}, "mean_coordination": {"mean": 5.654, "standard_error": 0.056, "cells": 6}, "mean_bond_length_angstrom": {"mean": 2.117, "standard_error": 0.004, "cells": 6}, "formation_energy_ev_per_atom": {"mean": -1.781, "standard_error": 0.007, "cells": 6}, "reuss_lower_bound_on_youngs_modulus_gpa": 107.252, "neighbours": {"Ga": {"O": {"number": 4.75, "median_distance_angstrom": 1.9}}, "In": {"O": {"number": 5.719, "median_distance_angstrom": 2.162}}, "O": {"Ga": {"number": 0.203, "median_distance_angstrom": 1.9}, "In": {"number": 2.227, "median_distance_angstrom": 2.162}, "Sn": {"number": 1.008, "median_distance_angstrom": 2.061}}, "Sn": {"O": {"number": 5.727, "median_distance_angstrom": 2.061}}}, "notes_on_the_results": {"remarks": ["3 of the 6 melts showed Bragg peaks at first, and ended amorphous only when cooled again, faster.", "HSE06's highest filled and lowest empty levels at Γ, which may be a defect's, lie 2.20, 2.35, 1.98, 2.35 eV apart in the cells. It puts the six levels on each side of the gap 1.09 eV further apart, on average, than r²SCAN does.", "No Tauc gap is given, since the fitted line ends below the cells' lowest transitions.", "The cells' own indices are 2.162, 2.150, 2.194, 2.167, and those cells' mean density is 6.701 g/cm³."]}, "run_times": ["r²SCAN response to a field in our DFT code, 4 runs (98 to 103 atoms): 27 to 32 s each on one H100."]}